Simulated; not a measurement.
{"formula": "Ti2V", "space_group": "P2_1/m", "property": "a calculation that gave no result", "of": {"calculation": "the spins' linear response", "settings": {"transition": "Néel", "functional": "r2SCAN"}}, "method": {"name": "the spins' linear response, for the crystal as relaxed in r²SCAN", "program": "dft"}, "notes": ["The remaining notes are on the crystal's structure and ground state.", "A non-collinear magnetic order, of which none was calculated, may be lower.", "r²SCAN can give a metal moments that are too large, or that the real one lacks, and can choose the wrong order.", "r²SCAN's large moments on V made several metals' volumes over 5% too large in our tests."], "caution": "The crystal's structure or ground state is in some doubt; see the notes after the results.", "structure": {"cell": {"a": 2.89, "b": 4.396, "c": 7.741, "beta": 90.68}, "sites": [["Ti", "2e", 0.1671, 0.25, 0.1004], ["Ti", "2e", 0.7786, 0.25, 0.4323], ["V", "2e", 0.473, 0.25, 0.7633]], "relaxed_in": "r²SCAN", "starting_structure": "a calculated one from the Open Quantum Materials Database"}, "ground_state": {"method": "r²SCAN", "program": "dft", "energy_above_hull_meV_per_atom": 55, "magnetic_order": "antiferromagnetic", "kind_of_order_is_decided_in_this_method": false}, "notes_on_the_results": {"notes": ["The calculation in r²SCAN gave no ordering temperature. The response couldn't be completed, as happens where a moment dies on the finer mesh or the state is unstable, so there are no values.", "The remaining notes are on the crystal's structure and ground state.", "The crystal's relaxation began in space group P-3m1 with 3 atoms in the primitive cell, and didn't keep that symmetry.", "Started from a learned potential's guess instead, DFT relaxes the crystal into another form, with space group P-3m1 and 16.57 Å³ per atom, which is 19 meV per atom lower, and which the energy above the hull doesn't count.", "The magnetic order is undecided, since the lowest states are too close to rank with confidence."]}, "run_times": {"this_calculation": ["r²SCAN single point (12 atoms, 72 k-points, spin-polarised, light settings): 19 s on 4 vCPUs (Intel Xeon).", "r²SCAN single point with exchange couplings, stopped by an error (12 atoms, 490 k-points, spin-polarised): 11 min on 16 vCPUs (Intel Xeon).", "Together these used 3.1 vCPU-hours."]}}